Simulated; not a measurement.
{"conductor": "Ni2Si (δ phase)", "space_group": "Pnma (62)", "shape": "a free-standing wire along [001]", "atoms_in_the_bare_cut's_repeat": "Ni20Si10", "nominal_diameter_nm_at_r²SCAN's_lattice": 0.76, "series": ["The wires of Ni2Si (δ phase) along [001]", "Conductors' bare wires of about 0.8 nm in diameter"], "about": "The ballistic conductance counts the channels that are open along the current, with the atoms at rest. It's the most that this perfect periodic structure could pass, with ideal contacts, and isn't a resistivity: a real line conducts far less once it's longer than a mean free path, and roughness can scatter its surface's states most.", "method": "Plane-wave PAW DFT in VASP, in r²SCAN, PBEsol and RPBE, at 450 eV, with the datasets Si and Ni, about 11 Å of vacuum and no dipole correction. The structure is r²SCAN's, and in PBEsol and RPBE it's scaled evenly to that method's own bulk volume, without being relaxed again. The self-consistent run, which gives the work function, has a Gaussian smearing of 0.06 eV, and k-points that span 60 Å or more. In its fixed potential we took the bands and their slopes at 27 k-points in r²SCAN, on a mesh that is 3 times as fine near the Fermi level. Our own script then continued each level linearly across its cell of that mesh, found the chemical potential at 300 K, and averaged the number of open channels over the electrons' energies. The bulk's values are calculated likewise, along the same direction. The nominal diameter and cross-section are those of a cylinder that holds the conductor's atoms at the bulk's mean volume for an atom. The excess energy is at 0 K, over as much of the bulk crystal as its atoms make. 1 fΩ m² is 10⁻¹⁵ Ω m², and one quantum is 77.5 µS.", "structure_found_by": "Of the round cuts of about this diameter through the crystal, we took the one that breaks the fewest bonds for its girth and keeps near the formula, by a count of bonds and not by DFT. It keeps r²SCAN's bulk lattice along its axis, in the shortest repeat. PBEsol relaxed all its atoms, both as cut and from a shaken start with no symmetry. The shaken one ended no lower, to within 9 meV, so r²SCAN then relaxed the other. Longer repeats and other packings weren't searched, so it needn't be the lowest form, and a real wire might reconstruct or break up. r²SCAN's relaxation has 0.1 eV of smearing, and k-points that span 80 Å or more. With those it also tried a start with parallel moments and one with mixed signs. The cell is 0.072 eV lower with moments, so it was relaxed again with them, and the other methods start from those. Each method's final run also started from larger moments, whose state is taken, with no further relaxation, if it's over 3 meV lower. r²SCAN was also searched again with its final run's settings, from parallel and mixed moments, and the lowest settled state is taken if it's over 3 meV lower, in that method alone and with no further relaxation. Another magnetic order may be lower still.", "tests": "Our sums gave free electrons' exact conductance within 1% in one, two and three dimensions, but they can miscount at a node or a small gap, usually upwards, unless the mesh there is very fine. Several metals' bulk conductances are within about 1% of those that a second code, our DFT code, gave by another method, and CoSi's and CuAl2's within 3%. A finer mesh moved most tested bulks' by at most about 1%. In six wires, of Cu, Ru, Mo, NiAl, CoSi and NbAs, a cutoff of 600 eV, 5 Å more vacuum or denser k-points in the self-consistent run moved r²SCAN's conductance by at most 1.3%, its excess energy by 0.2% and its work function by 0.09 eV (2%). Two other settings matter more. ", "lab_check": "The conductance hasn't been checked against measurements. The work functions missed our check, on 24 clean faces of ten elements, in films of 1.5 nm or more, against Derry, Kern and Worth's recommended values (as arXiv:1902.07811 quotes them). On average r²SCAN's were 0.28 eV (5.9%) off, PBEsol's 0.20 eV (4.2%) and RPBE's 0.41 eV (8.7%), mostly too low, where our mark was 5%. Their changes between faces were 38 to 43% off, against a mark of 35%, though about 89% had the right sign.", "doubts": ["Some of these results are doubtful; see the notes after them."], "results": {"r²SCAN": {"ballistic_conductance_along": {"[001]": {"in_quanta_of_2e2_over_h": 2.22, "per_area_of_the_cross_section_per_fOhm_m2": 0.378, "the_bulk's_per_fOhm_m2": 0.604, "over_the_bulk's": 0.625, "quanta_with_the_chemical_potential_shifted_by_eV": {"-0.2": 3.24, "-0.1": 2.68, "+0.1": 2.61, "+0.2": 3.57}, "percent_in_the_up_spin": 49, "conductivity_over_the_bulk's_if_all_states_had_one_lifetime": 0.31}}, "density_of_states_at_the_chemical_potential_per_eV_and_atom_of_the_conductor": 0.452, "the_bulk's_density_of_states": 0.499, "work_function_eV": 4.7, "excess_energy_eV_per_atom": 0.799, "excess_energy_per_nominal_surface_J_m2": 2.29, "moments_in_the_atoms'_spheres_muB": {"least": -0.02, "most": 0.34, "sum": 2.26}}, "PBEsol": {"lengths_scaled_by": 0.9987, "ballistic_conductance_along": {"[001]": {"in_quanta_of_2e2_over_h": 2.44, "per_area_of_the_cross_section_per_fOhm_m2": 0.416, "the_bulk's_per_fOhm_m2": 0.612, "over_the_bulk's": 0.679, "quanta_with_the_chemical_potential_shifted_by_eV": {"-0.2": 2.89, "-0.1": 3.09, "+0.1": 2.99, "+0.2": 3.39}, "percent_in_the_up_spin": 57, "conductivity_over_the_bulk's_if_all_states_had_one_lifetime": 0.27}}, "density_of_states_at_the_chemical_potential_per_eV_and_atom_of_the_conductor": 0.802, "the_bulk's_density_of_states": 0.523, "work_function_eV": 4.76, "excess_energy_eV_per_atom": 0.84, "excess_energy_per_nominal_surface_J_m2": 2.41, "moments_in_the_atoms'_spheres_muB": {"least": 0.0, "most": 0.16, "sum": 1.1}}, "RPBE": {"lengths_scaled_by": 1.0194, "ballistic_conductance_along": {"[001]": {"in_quanta_of_2e2_over_h": 2.33, "per_area_of_the_cross_section_per_fOhm_m2": 0.381, "the_bulk's_per_fOhm_m2": 0.589, "over_the_bulk's": 0.647, "quanta_with_the_chemical_potential_shifted_by_eV": {"-0.2": 3.29, "-0.1": 3.08, "+0.1": 2.85, "+0.2": 3.09}, "percent_in_the_up_spin": 53, "conductivity_over_the_bulk's_if_all_states_had_one_lifetime": 0.284}}, "density_of_states_at_the_chemical_potential_per_eV_and_atom_of_the_conductor": 0.72, "the_bulk's_density_of_states": 0.561, "work_function_eV": 4.54, "excess_energy_eV_per_atom": 0.658, "excess_energy_per_nominal_surface_J_m2": 1.81, "moments_in_the_atoms'_spheres_muB": {"least": 0.0, "most": 0.22, "sum": 1.56}}}, "agreement_on_the_conductance_per_area": {"[001]": {"range_across_methods_as_percent_of_their_mean": 10, "it_is": "below the bulk's in every method"}}, "inside_the_wire": {"about": "In r²SCAN. The shares of the conductance along [001] weigh each state by its projections on the atoms' spheres, which favour d orbitals.", "a_bond_joins_atoms_of_the_ideal_cut_within_A": 2.78, "percent_of_the_bulk's_bonds_lost": 30, "mean_change_in_a_bond's_length_percent": -2.1, "widest_distance_across_between_nuclei_A": 6.8, "percent_of_atoms_that_lost_a_bond": 80, "percent_of_the_conductance_on_those": 80}, "structure_in_r²SCAN": {"repeat_A": [[7.0085, 0.0, 0.0]], "currents'_directions": {"[001]": [1.0, 0.0, 0.0]}, "atoms_A": [["Si", 4.247, 3.611, 8.244], ["Si", 0.742, 5.489, 7.518], ["Ni", 6.578, 3.642, 8.244], ["Ni", 3.073, 5.458, 7.518], ["Ni", 1.956, 3.774, 8.783], ["Ni", 5.46, 5.326, 6.979], ["Ni", 1.523, 3.607, 6.354], ["Ni", 5.027, 5.493, 9.408], ["Ni", 0.404, 5.52, 9.749], ["Ni", 3.908, 3.58, 6.013], ["Si", 2.692, 5.532, 10.176], ["Si", 6.197, 3.568, 5.586], ["Si", 4.157, 7.312, 8.394], ["Si", 0.652, 1.788, 7.368], ["Ni", 6.424, 7.285, 8.038], ["Ni", 2.92, 1.815, 7.724], ["Si", 6.27, 3.583, 10.535], ["Si", 2.766, 5.517, 5.227], ["Ni", 1.929, 7.162, 8.781], ["Ni", 5.433, 1.938, 6.98], ["Ni", 3.972, 3.736, 10.647], ["Ni", 0.468, 5.364, 5.115], ["Ni", 1.551, 7.21, 6.338], ["Ni", 5.055, 1.89, 9.423], ["Ni", 0.606, 1.86, 9.592], ["Ni", 4.11, 7.24, 6.17], ["Si", 2.817, 1.924, 10.04], ["Si", 6.321, 7.176, 5.721], ["Ni", 4.997, 5.439, 4.711], ["Ni", 1.493, 3.661, 11.051]], "their_moments_muB": [0.0, 0.0, 0.06, 0.06, 0.32, 0.32, 0.1, 0.1, 0.01, 0.01, 0.0, 0.0, 0.01, 0.01, 0.04, 0.04, 0.01, 0.01, 0.13, 0.13, 0.01, 0.01, -0.01, -0.01, 0.12, 0.12, 0.01, 0.01, 0.33, 0.33]}, "notes_on_the_results": {"doubts": ["It has moments in r²SCAN, unlike the bulk in these runs. r²SCAN tends to overestimate a metal's moments, so they may be too large or spurious."]}, "run_times": ["r²SCAN relaxation of a bulk crystal, in VASP, 2 runs (12 atoms): 238 to 908 s each on 16 vCPUs (AMD EPYC, Intel Xeon).", "r²SCAN bands of a bulk crystal, in VASP (12 atoms): 1,450 s on 32 vCPUs (AMD EPYC).", "PBEsol relaxation of a bulk crystal, in VASP, 2 runs (12 atoms): 142 to 375 s each on 16 vCPUs (AMD EPYC, Intel Xeon).", "PBEsol bands of a bulk crystal, in VASP (12 atoms): 444 s on 32 vCPUs (AMD EPYC).", "RPBE relaxation of a bulk crystal, in VASP, which ended unfinished (12 atoms): 739 s on 16 vCPUs (Intel Xeon).", "RPBE relaxation of a bulk crystal, in VASP (12 atoms): 558 s on 16 vCPUs (AMD EPYC).", "RPBE bands of a bulk crystal, in VASP (12 atoms): 867 s on 32 vCPUs (AMD EPYC).", "PBEsol relaxation of a wire, in VASP, 2 runs (30 atoms): 975 to 1,067 s each on 32 vCPUs (Intel Xeon).", "r²SCAN relaxation of a wire, in VASP, 2 runs (30 atoms): 397 to 3,309 s each on 32 vCPUs (AMD EPYC).", "r²SCAN single point of a wire, in VASP, 5 runs (30 atoms): 875 to 2,184 s each on 32 vCPUs (AMD EPYC).", "r²SCAN bands of a wire, in VASP (30 atoms): 2,936 s on 32 vCPUs (AMD EPYC).", "r²SCAN single point of a bulk crystal, in VASP (12 atoms): 848 s on 16 vCPUs (AMD EPYC).", "PBEsol bands of a wire, in VASP (30 atoms): 2,474 s on 32 vCPUs (AMD EPYC).", "PBEsol single point of a wire, in VASP (30 atoms): 246 s on 32 vCPUs (AMD EPYC).", "PBEsol single point of a bulk crystal, in VASP (12 atoms): 349 s on 16 vCPUs (Intel Xeon).", "RPBE bands of a wire, in VASP (30 atoms): 3,234 s on 32 vCPUs (Intel Xeon).", "RPBE single point of a wire, in VASP (30 atoms): 467 s on 32 vCPUs (AMD EPYC).", "RPBE single point of a bulk crystal, in VASP (12 atoms): 290 s on 16 vCPUs (Intel Xeon)."]}